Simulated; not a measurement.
{"formula": "HfSbTe", "space_group": "Immm", "property": "electric field gradients and quadrupole couplings", "method": {"name": "r²SCAN+rVV10", "program": "dft", "known_error": "In our tests on 74 crystals, 83 quadrupole couplings of various elements lay typically 10% from the measured ones, and within 25% four times in five, though small ones can be far off."}, "notes": ["The gradients are for atoms at rest. Vzz is the tensor's principal value of largest size. A coupling is the size of eQVzz/h, for the isotope's tabulated quadrupole moment Q (Stone, IAEA, INDC(NDS)-0833, 2021).", "Spin–orbit coupling is left out, which can move the gradients at and beside Hf, Sb and Te. In our tests it moved some heavy elements' by next to nothing, and Bi's in Bi₂Se₃ by over half."], "caution": "Some of these results are doubtful; see the notes after them.", "structure": {"cell": {"a": 3.886, "b": 5.757, "c": 13.444}, "sites": [["Hf", "4i", 0, 0, 0.3719], ["Sb", "4g", 0, 0.2429, 0], ["Te", "4j", 0.5, 0, 0.2093]], "relaxed_in": "r²SCAN+rVV10", "starting_structure": "a calculated one from the Alexandria database"}, "values": {"sites": {"Hf": {"Vzz_1e21_V_per_m2": -11.2, "asymmetry": 0.89, "isotope": "177Hf", "quadrupole_coupling_size_MHz": 911, "highest_NQR_line_MHz": 179}, "Sb": {"Vzz_1e21_V_per_m2": 27.0, "asymmetry": 0.34, "Vzz_axis": "along b (towards a neighbouring Sb)", "isotope": "121Sb", "quadrupole_coupling_size_MHz": 354, "highest_NQR_line_MHz": 104}, "Te": {"Vzz_1e21_V_per_m2": 2.87, "asymmetry": 0.39}}}, "ground_state": {"method": "r²SCAN+rVV10", "program": "dft", "energy_above_hull_meV_per_atom": 0, "magnetic_order": "none"}, "notes_on_the_results": {"notes": ["By Löwdin's projections, Sb's p orbital along the axis of Vzz holds 0.97 electrons, and the two across it 1.26 each on average. These counts move charge from anions to cations, so they compare only between sites with like neighbours, and to about 0.03 electron. In our tests such counts followed large changes of a gradient, but not always those of about 10%.", "At Hf and Te, a coarser mesh of k-points may change the gradient by up to a quarter, or by 0.04 × 10²¹ V/m² where it is small.", "Where the asymmetry is near 1, Vzz's sign and axis say little.", "The remaining notes are on the crystal's structure and ground state.", "Spin–orbit coupling takes the ground state's density of states at the Fermi level from 0.15 to 0.11 per eV per atom."]}, "run_times": {"this_property": ["r²SCAN+rVV10 single point with electric field gradients, 2 runs (6 atoms): 13 s (1,296 k-points) and 20 s (3,000 k-points) on 16 vCPUs (AMD EPYC).", "r²SCAN+rVV10 single point (6 atoms, 588 k-points): 31 s on 4 vCPUs (AMD EPYC).", "Together these used 11 vCPU-minutes."]}}